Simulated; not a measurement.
{"series": "Core levels after adsorption of compounds of Hf on α-quartz SiO₂(0001) with 9.7 geminal silanols per nm²", "what_changes": "the ligands", "about": "These values are gathered from the members' own records, and the series may have further members that aren't given here. A pair of members is compared in the methods that have both. The methods disagree on it if two put it in opposite orders, each by more than any stated margin, and it's otherwise too close to tell if one is within that margin. Signs are counted likewise. A percentage is null where the mean size is within the margin. Agreement between methods doesn't show that they're right.", "quantities": [{"quantity": "Hf 4f7/2 binding energy from the clean face's vacuum level, in eV", "methods_and_checks": ["Plane-wave PAW DFT in VASP 6.6.1, as the difference of total energies with and without a core hole, corrected on a surface for the hole's periodic images. Each functional takes the same structure, which r²SCAN+rVV10 in our DFT code relaxed, mostly from a learned potential's proposal. Each element's binding energies are tied to one measured line, so the functionals' agreement on their size shows little, and it's their changes between members that test them. The runs have a frozen core, and on our test molecules r²SCAN's 2p shifts of Al, Si, P and S were on average 6 to 7% larger than all-electron PySCF's, by up to 0.6 eV, and some metals' were off by as large a share or more. A small shift whose initial- and final-state parts nearly cancel can be off by a larger one. A member with unlike atoms of an element gives the sort that its note names. Unless the quantity names an element, that atom can be of another element from one member to the next, as the one that binds comes first. Outside metals each face has its own zero, its vacuum level, so a change of binding energy between faces includes that of their potentials, and spectra wouldn't show it as it stands. Members can differ in their site and coverage, and their own records have the known errors."], "members": [{"member": "HfCl4", "note": "4f7/2 of Hf in HfCl4, bonded to 4 Cl, and to 2 O of the surface; its sort is unchecked against measurements", "r²SCAN": 22.9, "HSE06": 22.92, "PBEsol": 22.45}, {"member": "HfI4", "note": "4f7/2 of Hf in HfI4, bonded to 4 I, and to O of the surface; its sort is unchecked against measurements", "r²SCAN": 22.6, "HSE06": 22.66, "PBEsol": 22.23}], "agreement": {"margin": 0.1, "all methods": {"on_each_member's_sign": {"agree": 2, "disagree": 0}, "on_each_pair's_order": {"agree": 1, "disagree": 0}}, "HSE06 against r²SCAN": {"on_each_member's_sign": {"agree": 2, "disagree": 0}, "on_each_pair's_order": {"agree": 1, "disagree": 0}, "mean_difference": 0.04, "mean_absolute_difference_as_percent_of_the_mean_size": 0.2, "mean_absolute_difference_in_changes_between_members_as_percent_of_their_mean_size": 13.3}, "PBEsol against r²SCAN": {"on_each_member's_sign": {"agree": 2, "disagree": 0}, "on_each_pair's_order": {"agree": 1, "disagree": 0}, "mean_difference": -0.41, "mean_absolute_difference_as_percent_of_the_mean_size": 1.8, "mean_absolute_difference_in_changes_between_members_as_percent_of_their_mean_size": 26.7}}}, {"quantity": "shift of the named atom's line from the free molecule's, in eV", "methods_and_checks": ["Plane-wave PAW DFT in VASP 6.6.1, as the difference of total energies with and without a core hole, corrected on a surface for the hole's periodic images. Each functional takes the same structure, which r²SCAN+rVV10 in our DFT code relaxed, mostly from a learned potential's proposal. Each element's binding energies are tied to one measured line, so the functionals' agreement on their size shows little, and it's their changes between members that test them. The runs have a frozen core, and on our test molecules r²SCAN's 2p shifts of Al, Si, P and S were on average 6 to 7% larger than all-electron PySCF's, by up to 0.6 eV, and some metals' were off by as large a share or more. A small shift whose initial- and final-state parts nearly cancel can be off by a larger one. A member with unlike atoms of an element gives the sort that its note names. Unless the quantity names an element, that atom can be of another element from one member to the next, as the one that binds comes first. Outside metals each face has its own zero, its vacuum level, so a change of binding energy between faces includes that of their potentials, and spectra wouldn't show it as it stands. Members can differ in their site and coverage, and their own records have the known errors."], "members": [{"member": "HfCl4", "note": "4f7/2 of Hf in HfCl4, bonded to 4 Cl, and to 2 O of the surface; counted from free HfCl4's Hf bonded to 4 Cl; its sort is unchecked against measurements", "r²SCAN": -1.37, "HSE06": -1.35, "PBEsol": -1.44}, {"member": "HfI4", "note": "4f7/2 of Hf in HfI4, bonded to 4 I, and to O of the surface; counted from free HfI4's Hf bonded to 4 I; its sort is unchecked against measurements", "r²SCAN": -0.69, "HSE06": -0.68, "PBEsol": -0.72}], "agreement": {"margin": 0.1, "all methods": {"on_each_member's_sign": {"agree": 2, "disagree": 0}, "on_each_pair's_order": {"agree": 1, "disagree": 0}}, "HSE06 against r²SCAN": {"on_each_member's_sign": {"agree": 2, "disagree": 0}, "on_each_pair's_order": {"agree": 1, "disagree": 0}, "mean_difference": 0.015, "mean_absolute_difference_as_percent_of_the_mean_size": 1.5, "mean_absolute_difference_in_changes_between_members_as_percent_of_their_mean_size": 1.5}, "PBEsol against r²SCAN": {"on_each_member's_sign": {"agree": 2, "disagree": 0}, "on_each_pair's_order": {"agree": 1, "disagree": 0}, "mean_difference": -0.05, "mean_absolute_difference_as_percent_of_the_mean_size": 4.9, "mean_absolute_difference_in_changes_between_members_as_percent_of_their_mean_size": 5.9}}}, {"quantity": "shift from the substrate's own line, of a surface atom that the species has changed, in eV", "methods_and_checks": ["Plane-wave PAW DFT in VASP 6.6.1, as the difference of total energies with and without a core hole, corrected on a surface for the hole's periodic images. Each functional takes the same structure, which r²SCAN+rVV10 in our DFT code relaxed, mostly from a learned potential's proposal. Each element's binding energies are tied to one measured line, so the functionals' agreement on their size shows little, and it's their changes between members that test them. The runs have a frozen core, and on our test molecules r²SCAN's 2p shifts of Al, Si, P and S were on average 6 to 7% larger than all-electron PySCF's, by up to 0.6 eV, and some metals' were off by as large a share or more. A small shift whose initial- and final-state parts nearly cancel can be off by a larger one. A member with unlike atoms of an element gives the sort that its note names. Unless the quantity names an element, that atom can be of another element from one member to the next, as the one that binds comes first. Outside metals each face has its own zero, its vacuum level, so a change of binding energy between faces includes that of their potentials, and spectra wouldn't show it as it stands. Members can differ in their site and coverage, and their own records have the known errors."], "members": [{"member": "HfCl4", "note": "1s of surface O bonded to H and Si, and to Hf of the species; its sort is unchecked against measurements", "r²SCAN": 0.98, "HSE06": 1.0, "PBEsol": 0.88}, {"member": "HfI4", "note": "1s of surface O bonded to H and Si, and to Hf of the species; its sort is unchecked against measurements", "r²SCAN": 0.8, "HSE06": 0.84, "PBEsol": 0.71}], "agreement": {"margin": 0.1, "all methods": {"on_each_member's_sign": {"agree": 2, "disagree": 0}, "on_each_pair's_order": {"agree": 1, "disagree": 0}}, "HSE06 against r²SCAN": {"on_each_member's_sign": {"agree": 2, "disagree": 0}, "on_each_pair's_order": {"agree": 1, "disagree": 0}, "mean_difference": 0.03, "mean_absolute_difference_as_percent_of_the_mean_size": 3.4, "mean_absolute_difference_in_changes_between_members_as_percent_of_their_mean_size": 11.1}, "PBEsol against r²SCAN": {"on_each_member's_sign": {"agree": 2, "disagree": 0}, "on_each_pair's_order": {"agree": 1, "disagree": 0}, "mean_difference": -0.095, "mean_absolute_difference_as_percent_of_the_mean_size": 10.7, "mean_absolute_difference_in_changes_between_members_as_percent_of_their_mean_size": 5.6}}}]}